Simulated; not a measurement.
{"material": "ScAuAl", "space_group": "P-62c (190)", "method": "Plane-wave PAW DFT in our DFT code, on a perfect, fully ordered crystal, which may really be disordered, or stable only at another pressure or temperature. The main method, r²SCAN, relaxed it at 0 K within its space group, and searched its primitive cell for a lower electronic or magnetic state. Its Fermi surface is in r²SCAN, PBEsol, LAK (the meta-GGA of Lebeda, Aschebrock and Kümmel), HSE06 and r²SCAN with spin–orbit coupling, all from that structure and any moments, with no further search. Spin–orbit coupling is left out unless it's named. The interpolated bands were cut into sheets at a row of energies, for a thermal mean at 295 K, and Chambers's formula was summed over the electrons' semiclassical orbits on them, without magnetic breakdown. Except in any section on phonons, the scattering isn't calculated. Every state is assumed to have either the same mean free path λ or the same relaxation time, whose size then cancels from the weak-field Hall coefficient. In r²SCAN, PBEsol, LAK, HSE06 and r²SCAN with spin–orbit coupling the sheets are the program's coarser ones, since the run with the usual ones failed. The Hall tensors for assumed scattering in r²SCAN, PBEsol, LAK, HSE06 and r²SCAN with spin–orbit coupling, at 295 K, and any bands' parts of them, come instead from further runs, in which our own code summed the weak-field limit of Chambers's formula over the sheets' triangles, with no orbits. Those sheets were cut at the usual accuracy, though in r²SCAN, PBEsol, LAK, HSE06 and r²SCAN with spin–orbit coupling without the program's optional refinement.", "definitions": "The Hall tensor R is that of E = (R B) × J, and is negative for electrons. Its mean is a third of its trace. The Hall density is 1/|eR|, from that mean, and counts the carriers only for a single round pocket. ρλ is the resistivity times an equal path, and its mean is that of the mean conductivity. The Hall mobility is the size of the mean R over the mean resistivity, so in an anisotropic metal it mixes directions. It's left out where the anisotropy is extreme, or puts it above the mobility for every choice of axes. The ballistic conductance is per area of the named plane. x lies along a, y in the plane of a and b, and z at right angles to both.", "tests": "Our tests, as shares of a Hall tensor's largest component (or of 0.5e-10 m³/C, if that is more), for assumed scattering: in the main method, finer meshes and sheets moved about 4,000 metals' tensors at 0 K by a median 0.3%, about one in 100 by over 10%, and the worst by 56%. Our own sum over the triangles stands in for the orbits where the usual sheets failed, where ρλ differs over tenfold between directions, or where the tensors at 0 and 295 K lie very far apart. In PBEsol, VASP with BoltzTraP2 repeated 131 cells of up to 8 atoms within a median 2.5% for equal paths and 5% for equal times, though a tenth were over about 20% off, and the worst 73%. The finer settings moved the mean transverse magnetoresistance at 100 T nm by a median 0.3% of itself and up to 20%, where it's over 0.001%. HSE06's k-mesh is twice as coarse as the others', and neither it nor the phonons' meshes were tested.", "lab_check": "Our Hall coefficients missed their lab check, which was fixed beforehand for equal paths. In 15 nonmagnetic compounds at room temperature, two of them silicides and none an aluminide, the main method's differed from the measured ones by a median 59%, with one sign wrong, and 5 of 14 elements' signs were wrong too. For equal times the compounds' differed by 57%, with no sign wrong. With the phonons' own scattering they differed by 39%, with no sign wrong, in the 14 that gave a value. Most of the measurements are of films or were read off figures, and three doubtful ones were left out. Other studies of three of our worst misses, which we looked for only afterwards, differ from those used by up to tenfold and lie nearer to ours, so these figures may overstate our errors up to twofold.", "doubts": ["Some of these results are doubtful; see the notes after them."], "with_the_phonons'_scattering": "Its phonons weren't calculated, so its stability is unchecked too.", "Hall_coefficient_at_295_K_for_assumed_scattering_1e-10_m3_C": {"r²SCAN": {"equal_mean_free_paths": {"field along a": 4.01, "field along c": 26.1, "mean": 11.4}, "equal_relaxation_times": {"field along a": 2.61, "field along c": 42.9, "mean": 16.1}}, "PBEsol": {"equal_mean_free_paths": {"field along a": 3.39, "field along c": 26.4, "mean": 11.1}, "equal_relaxation_times": {"field along a": 2.27, "field along c": 44.3, "mean": 16.3}}, "LAK": {"equal_mean_free_paths": {"field along a": 4.45, "field along c": 24.9, "mean": 11.3}, "equal_relaxation_times": {"field along a": 2.91, "field along c": 39.9, "mean": 15.2}}, "HSE06": {"equal_mean_free_paths": {"field along a": 5.15, "field along c": 26.5, "mean": 12.3}, "equal_relaxation_times": {"field along a": 3.06, "field along c": 40.9, "mean": 15.7}}, "r²SCAN with spin–orbit coupling": {"equal_mean_free_paths": {"field along a": 2.04, "field along c": 32.9, "mean": 12.3}, "equal_relaxation_times": {"field along a": 0.417, "field along c": 31.1, "mean": 10.6}}}, "its_mean_for_equal_paths": {"sign": "All 5 methods with a value have it positive, though they share that assumption.", "range_across_methods_1e-10_m3_C": 1.2, "as_percent_of_their_mean_size": 10.0}, "from_that_mean": {"r²SCAN": {"sign": "as of holes", "Hall_density_1e22_per_cm3": 0.549, "Hall_density_per_atom": 0.101, "Hall_mobility_for_each_nm_of_path_cm2_V_s": 4.26}, "PBEsol": {"sign": "as of holes", "Hall_density_1e22_per_cm3": 0.564, "Hall_density_per_atom": 0.104, "Hall_mobility_for_each_nm_of_path_cm2_V_s": 4.19}, "LAK": {"sign": "as of holes", "Hall_density_1e22_per_cm3": 0.553, "Hall_density_per_atom": 0.102, "Hall_mobility_for_each_nm_of_path_cm2_V_s": 4.22}, "HSE06": {"sign": "as of holes", "Hall_density_1e22_per_cm3": 0.509, "Hall_density_per_atom": 0.0935, "Hall_mobility_for_each_nm_of_path_cm2_V_s": 4.27}, "r²SCAN with spin–orbit coupling": {"sign": "as of holes", "Hall_density_1e22_per_cm3": 0.506, "Hall_density_per_atom": 0.0931, "Hall_mobility_for_each_nm_of_path_cm2_V_s": 3.95}}, "by_band_in_r²SCAN_for_equal_paths": {"about": "The bands near the Fermi level, upwards in energy, but for those with next to no part. Two that a screw axis sticks together on a face of the zone count as one.", "bands": [{"percent_of_the_conductivity": 0.1, "part_of_the_mean_Hall_coefficient_1e-10_m3_C": 0.152}, {"percent_of_the_conductivity": 0.2, "part_of_the_mean_Hall_coefficient_1e-10_m3_C": 0.21}, {"percent_of_the_conductivity": 1.4, "part_of_the_mean_Hall_coefficient_1e-10_m3_C": 0.848}, {"percent_of_the_conductivity": 12.2, "part_of_the_mean_Hall_coefficient_1e-10_m3_C": 5.01}, {"percent_of_the_conductivity": 39.8, "part_of_the_mean_Hall_coefficient_1e-10_m3_C": 5.42}, {"percent_of_the_conductivity": 46.2, "part_of_the_mean_Hall_coefficient_1e-10_m3_C": -0.28}]}, "magnetoresistance": {"about": "The rise of the resistivity in a field, in % and to no finer than 0.001, for equal paths. It depends only on the field times the path. A mean is over fields and currents along x, y and z. These values have no lab check.", "transverse_mean": {"r²SCAN": {"100 T nm": 3.2, "1000 T nm": 40.0}, "PBEsol": {"100 T nm": 3.2, "1000 T nm": 40.0}, "LAK": {"100 T nm": 3.4, "1000 T nm": 41.0}, "HSE06": {"100 T nm": 3.4, "1000 T nm": 38.0}, "r²SCAN with spin–orbit coupling": {"100 T nm": 2.1, "1000 T nm": 38.0}}, "longitudinal_mean": {"r²SCAN": {"100 T nm": 0.89, "1000 T nm": 8.3}, "PBEsol": {"100 T nm": 0.87, "1000 T nm": 8.6}, "LAK": {"100 T nm": 0.99, "1000 T nm": 8.5}, "HSE06": {"100 T nm": 0.85, "1000 T nm": 6.8}, "r²SCAN with spin–orbit coupling": {"100 T nm": 0.61, "1000 T nm": 8.6}}, "in_r²SCAN_at_100_T_nm": {"field along x": {"current along x": 1.4, "current along y": 3.0, "current along z": 6.1}, "field along y": {"current along x": 3.0, "current along y": 1.2, "current along z": 6.1}, "field along z": {"current along x": 0.49, "current along y": 0.49, "current along z": 0.075}}}, "Fermi_surface": {"r²SCAN": {"rho_lambda_1e-16_ohm_m2": {"along a": 42.5, "along c": 15.3, "mean": 26.6}, "mean_speed_1e5_m_s": 4.39, "ballistic_conductance_1e15_S_m2": {"(0001)": 0.372, "(10-10)": 0.192, "(11-20)": 0.186, "(10-11)": 0.316}}, "PBEsol": {"rho_lambda_1e-16_ohm_m2": {"along a": 42.7, "along c": 15.0, "mean": 26.4}, "mean_speed_1e5_m_s": 3.96, "ballistic_conductance_1e15_S_m2": {"(0001)": 0.378, "(10-10)": 0.193, "(11-20)": 0.187, "(10-11)": 0.319}}, "LAK": {"rho_lambda_1e-16_ohm_m2": {"along a": 40.9, "along c": 15.8, "mean": 26.7}, "mean_speed_1e5_m_s": 4.64, "ballistic_conductance_1e15_S_m2": {"(0001)": 0.361, "(10-10)": 0.197, "(11-20)": 0.19, "(10-11)": 0.313}}, "HSE06": {"rho_lambda_1e-16_ohm_m2": {"along a": 41.3, "along c": 17.9, "mean": 28.7}, "mean_speed_1e5_m_s": 5.36, "ballistic_conductance_1e15_S_m2": {"(0001)": 0.323, "(10-10)": 0.189, "(11-20)": 0.182, "(10-11)": 0.289}}, "r²SCAN with spin–orbit coupling": {"rho_lambda_1e-16_ohm_m2": {"along a": 53.5, "along c": 17.0, "mean": 31.2}, "mean_speed_1e5_m_s": 4.01, "ballistic_conductance_1e15_S_m2": {"(0001)": 0.333, "(10-10)": 0.157, "(11-20)": 0.152, "(10-11)": 0.271}}}, "at_0_K": {"Hall_coefficient_1e-10_m3_C": {"r²SCAN": {"equal_mean_free_paths": {"field along a": 5.81, "field along c": 25.5, "mean": 12.4}, "equal_relaxation_times": {"field along a": 3.12, "field along c": 41.8, "mean": 16.0}}}, "largest_change_of_a_component_with_finer_meshes_and_sheets_in_r²SCAN": {"equal_mean_free_paths": {"1e-10_m3_C": 0.08, "percent_of_the_largest_component": 0.3}, "equal_relaxation_times": {"1e-10_m3_C": 0.038, "percent_of_the_largest_component": 0.1}}}, "copper_calculated_likewise": {"Hall_coefficient_at_295_K_1e-10_m3_C": {"with_the_phonons'_scattering": {"r²SCAN": -0.399, "PBEsol": -0.389, "RPBE": -0.477}, "equal_mean_free_paths": {"r²SCAN": -0.357, "PBEsol": -0.358, "LAK": -0.35, "HSE06": -0.375}, "equal_relaxation_times": {"r²SCAN": -0.452, "PBEsol": -0.453, "LAK": -0.444, "HSE06": -0.472}}, "transverse_magnetoresistance_at_100_T_nm_percent": {"r²SCAN": 0.027, "PBEsol": 0.027, "LAK": 0.027, "HSE06": 0.028}}, "structure_in_r²SCAN": {"conventional_cell": {"lengths_A": [7.2104, 7.2104, 7.3523], "angles_deg": [90.0, 90.0, 120.0]}, "primitive_vectors_A": [[7.2104, 0.0, 0.0], [-3.6052, 6.2444, 0.0], [0.0, 0.0, 7.3523]], "fractional_sites": [["Sc", 0.0147, 0.4119, 0.25], ["Sc", 0.5881, 0.6028, 0.25], ["Sc", 0.3972, 0.9853, 0.25], ["Sc", 0.4119, 0.0147, 0.75], ["Sc", 0.6028, 0.5881, 0.75], ["Sc", 0.9853, 0.3972, 0.75], ["Au", 0.0, 0.0, 0.25], ["Au", 0.0, 0.0, 0.75], ["Au", 0.3333, 0.6667, 0.5208], ["Au", 0.3333, 0.6667, 0.9792], ["Au", 0.6667, 0.3333, 0.4792], ["Au", 0.6667, 0.3333, 0.0208], ["Al", 0.7402, 0.0, 0.0], ["Al", 0.0, 0.7402, 0.0], ["Al", 0.2598, 0.2598, 0.0], ["Al", 0.7402, 0.0, 0.5], ["Al", 0.0, 0.7402, 0.5], ["Al", 0.2598, 0.2598, 0.5]]}, "notes_on_the_results": {"doubts": ["In HSE06 the program warned of a possible lower state, with a gap or unpaired spins, though true metals can get that warning too. None was searched for.", "In r²SCAN its ρλ differs 2.8-fold between directions, so a polycrystal's Hall coefficient can lie far from this mean."]}, "run_times": ["r²SCAN relaxation of the crystal, with a search for lower electronic states, in our DFT code (18 atoms): 327 s on 32 vCPUs (AMD EPYC 9755).", "r²SCAN Fermi sheets at 295 K, with their orbits in a magnetic field, in our DFT code, in which at least one calculation stopped for want of memory: 169 s on 16 vCPUs (Intel Xeon).", "r²SCAN Fermi sheets at 295 K, with their orbits in a magnetic field, in our DFT code (18 atoms): 61 s on 16 vCPUs (AMD EPYC 9R45).", "r²SCAN Fermi sheets at 0 K, with their orbits in a magnetic field, in our DFT code, 2 runs (18 atoms): 46 to 81 s each on 16 vCPUs (AMD EPYC, AMD EPYC 9R45).", "PBEsol Fermi sheets at 295 K, with their orbits in a magnetic field, in our DFT code, in which at least one calculation stopped for want of memory: 264 s on 16 vCPUs (Intel Xeon).", "PBEsol Fermi sheets at 295 K, with their orbits in a magnetic field, in our DFT code (18 atoms): 56 s on 16 vCPUs (AMD EPYC).", "LAK Fermi sheets at 295 K, with their orbits in a magnetic field, in our DFT code, in which at least one calculation stopped for want of memory: 101 s on 16 vCPUs (AMD EPYC).", "LAK Fermi sheets at 295 K, with their orbits in a magnetic field, in our DFT code (18 atoms): 172 s on 16 vCPUs (Intel Xeon).", "HSE06 Fermi sheets at 295 K, with their orbits in a magnetic field, in our DFT code, in which at least one calculation stopped for want of memory: 367 s on 16 vCPUs (AMD EPYC 9755).", "HSE06 Fermi sheets at 295 K, with their orbits in a magnetic field, in our DFT code (18 atoms): 85 s on 16 vCPUs (AMD EPYC).", "r²SCAN with spin–orbit coupling Fermi sheets at 295 K, with their orbits in a magnetic field, in our DFT code, in which at least one calculation stopped for want of memory: 220 s on 16 vCPUs (AMD EPYC 9R45).", "r²SCAN with spin–orbit coupling Fermi sheets at 295 K, with their orbits in a magnetic field, in our DFT code (18 atoms): 276 s on 16 vCPUs (Intel Xeon).", "r²SCAN Fermi sheets at 295 K, for the sum over their triangles, in our DFT code (18 atoms): 153 s on 16 vCPUs (Intel Xeon).", "PBEsol Fermi sheets at 295 K, for the sum over their triangles, in our DFT code (18 atoms): 82 s on 16 vCPUs (Intel Xeon).", "LAK Fermi sheets at 295 K, for the sum over their triangles, in our DFT code (18 atoms): 64 s on 16 vCPUs (AMD EPYC).", "HSE06 Fermi sheets at 295 K, for the sum over their triangles, in our DFT code (18 atoms): 129 s on 16 vCPUs (AMD EPYC).", "r²SCAN with spin–orbit coupling Fermi sheets at 295 K, for the sum over their triangles, in our DFT code (18 atoms): 208 s on 16 vCPUs (AMD EPYC)."]}